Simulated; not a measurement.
{"formula": "Be2SnGeP4", "space_group": "I-4", "property": "point defect", "of": {"defect": "Be on Ge's site"}, "method": {"name": "r²SCAN supercell at one k-point, searched from several starting structures in PBEsol, corrected for its size, and set against HSE06's band edges", "program": "VASP 6.6.1, with our DFT code for the band edges and the permittivity, and pydefect 0.10.1 for the correction"}, "notes": ["Charges from 0 to −2 were calculated, in a supercell of 48 atoms whose images lie 9.9 Å apart. There, at one mean-value k-point, away from Γ, VASP relaxed eight defect structures with PBEsol, and then, with r²SCAN, the best at each charge that the defect held. A relaxation stops, often at its first step in the second functional, once it is predicted to gain under 4 meV more in the first or 8 meV in the second, and that gain is counted. One that runs out of steps may have up to 50 meV left. The size correction (after Kumagai and Oba) uses a static permittivity of 11.3 to 11.4 by axis.", "Only the nearest neighbours are listed, so longer bonds may be left out.", "The remaining notes are on the crystal's structure and ground state.", "The gap in r²SCAN is typically 20 to 30% too narrow, by our tests."], "caution": "Some of these results are doubtful; see the notes after them.", "structure": {"cell": {"a": 5.298, "c": 10.646}, "sites": [["Be", "2a", 0, 0, 0], ["Be", "2c", 0, 0.5, 0.25], ["Sn", "2b", 0, 0, 0.5], ["Ge", "2d", 0, 0.5, 0.75], ["P", "8g", 0.2121, 0.235, 0.1302]], "relaxed_in": "r²SCAN", "starting_structure": "a calculated one from the Open Quantum Materials Database"}, "values": {"host_band_gap_eV": 1.63, "stable_charges": [0, -1, -2], "further_charges_may_be_stable": true, "transition_levels": [{"charges": "0/-1", "above_valence_band_eV": null, "below_conduction_band_eV": null}, {"charges": "-1/-2", "above_valence_band_eV": 0.18, "below_conduction_band_eV": 1.45}], "formation_energy_with_fermi_level_at_valence_band_top_eV": {"0": null, "-1": 2.16, "-2": 2.34}, "formation_energy_with_fermi_level_in_mid_gap_eV": 0.71, "growth_for_these_energies": {"favours_the_defect": "most", "chemical_potentials_from_elements_at_0_K_eV": {"Be": -0.23, "Ge": -0.16}, "in_equilibrium_with": ["the phases into which the crystal would decompose, in its place", "solid BeP₂ from the Materials Project", "solid BeGeP₂ from the Materials Project", "solid Be₃P₂ (structure by analogy)"]}, "opposite_growth": {"chemical_potentials_from_elements_at_0_K_eV": {"Be": -0.99, "Ge": -0.16}, "in_equilibrium_with": ["the phases into which the crystal would decompose, in its place", "elemental Sn", "solid BeP₂ from the Materials Project", "solid BeGeP₂ from the Materials Project", "solid SnP from our own calculations"], "adds_to_formation_energy_eV": 0.76}, "unpaired_electrons": {"-1": 1, "-2": 0}}, "ground_state": {"method": "r²SCAN", "program": "our DFT code", "energy_above_hull_meV_per_atom": 15, "magnetic_order": "none"}, "notes_on_the_results": {"notes": ["Aligned by the mean electrostatic potential, HSE06's valence-band top lies 0.29 eV below r²SCAN's, and its conduction-band bottom 0.16 eV above r²SCAN's, whose gap is 1.18 eV with the supercell's settings. These values leave out spin–orbit coupling, which narrows the ground state's gap by 0.03 eV. Unless it is said below, a deep level stays put while those edges move, so its depth changes by that edge's shift.", "The level (0/−1) isn't given: a further hole may well be held like the one before it, but this method can't show how deeply. It isn't known whether the defect can turn positive. At a charge of −1 the hole has a wide orbital made of the band's own states, so that hole's energy is counted from the valence-band top, and moves with it from r²SCAN to HSE06.", "At a charge of −2, it has 4 P at 2.21 Å, where Ge had 4 P at 2.35 Å. At a charge of −1, with one unpaired electron and 45% of the atoms' spin on five P, it has 4 P at 2.19 to 2.26 Å, where Ge had 4 P at 2.35 Å.", "These energies put the crystal 15 meV per atom above its competing phases of other formulas, which is within the functional's error, so it is taken as level with them, which narrows the chemical potentials' range or fixes them.", "The following capture's numbers are only for information, and aren't settled, since a carrier has a wide orbital, which so small a cell confines. At a charge of −1 the defect can capture an electron from the conduction-band bottom, which frees 1.45 eV. The atoms then move, by 0.7 amu^½ Å in mass-weighted distance, and give 0.12 eV to phonons, so the emission peaks at 1.33 eV. Of that relaxation, 0.04 eV is the correction for the cell's size, mostly for the ions' polarisation beyond it. The motion and its forces are only those within the cell. They relax too little within the cell for the phonons' energy to be told from noise, but by a classical estimate the band is 0.18 eV wide at half its height at 300 K. As it came, that energy is 58 meV, for a Huang–Rhys factor of 2.0, which is only for information. The two states' parabolas cross 3.8 eV up, which is the classical barrier to capture without light. Any error in HSE06's gap passes into these energies.", "These further numbers aren't settled. By r²SCAN's own states, at 0, −1 and −2, (0/−1) lies 0.18 eV inside the valence band. A carrier in a wide orbital is counted from its band edge there, and moves with it from r²SCAN to HSE06. The energy of so spread a hole depends on the cell. At its one k-point, the perfect crystal's highest filled level lies 0.55 eV below the valence-band top.", "These numbers aren't settled, and are only for information. With the Fermi level at the valence-band top, the formation energy came out at 2.12 eV or less at a charge of 0. A bound isn't a run's energy, but that of the next charge with a weakly bound carrier added.", "With the Fermi level less than 0.46 eV below the conduction-band bottom its energy is below zero, so it would form until it had pushed the Fermi level back."], "on_the_method": {"known_error": "This sort of defect wasn't checked systematically, but donors' levels deeper than 0.1 eV were 0.4 eV from measured ones on average, and anion vacancies' 0.6 eV; formation energies were 0.5 eV off for Schottky and Frenkel pairs, nearly all in halides, and a like calculation of neutral oxygen vacancies was 0.8 eV off."}}, "run_times": {"this_property": ["Our DFT code, r²SCAN single point (8 atoms, 75 k-points): 8 s on 4 vCPUs (Intel Xeon Platinum 8259CL).", "Our DFT code, HSE06 single point with band energies, 2 runs (8 atoms, 5×5×5 k-mesh): 53 s (bands at 1 k-point) and 65 s (bands at 3 k-points) on 16 vCPUs (Intel Xeon).", "Our DFT code, r²SCAN single point with band energies (8 atoms, 128 k-points, bands at 4 k-points): 6 s on 4 vCPUs (AMD EPYC).", "Our DFT code, r²SCAN DFPT Γ-point phonons, permittivity and Born charges with their ground state (8 atoms, 144 k-points, further k-points of its own for the field's response): 26 s on 16 vCPUs (AMD EPYC).", "pydefect, finite-size charge corrections, 9 runs: 2 to 3 s each on 4 vCPUs (AMD EPYC), summing to 21 s.", "Its runs, timed or not, include those on the perfect crystal, and any on an element, but not those behind its hull of competing phases."]}}